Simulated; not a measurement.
{"property": "migration barrier of a dopant or an impurity", "host": "ZrSiO4", "host_structure": "zircon-type", "guest": "Ge", "defect": "interstitial Ge", "charge": 0, "unpaired_electrons": 0, "choice_of_charge": "A rough first look in r²SCAN tried the charges +4, +2 and 0. This one was taken as the lowest of those over part of the gap. It needn't be the stable one at a given Fermi level.", "definition": "The highest point of the lowest path that was found on which the guest can travel without end in at least one direction, counted from the defect's lowest form (a form is a relaxed local minimum), at a fixed charge and spin. As for diffusion in equilibrium, the path needn't pass through that form, though a guest that starts there has to get out of it first. The guest may take a host atom's site while that atom stays beside it (within 3.3 Å for the lowest form, unless the path has a lower one, and about 4.7 Å on the way, or 0.3 Å more in the larger cell). It leaves out the energy to form the defect, and any trapping at others.", "method": "Plane-wave PAW DFT in our DFT code, on the host's r²SCAN lattice, with the supercell fixed and all atoms free. Forms were relaxed from many starts and joined by climbing-image elastic bands, in r²SCAN at 420 eV, in 96 sites with one mean-value k-point. The search then went on from its low forms and hops in 324 sites with the Γ point. In all it took 102 relaxations and 75 bands in r²SCAN. r²SCAN's barrier is from single points on the deciding structures, at 520 eV with one mean-value k-point. HSE06's adds to each of those the change from r²SCAN to HSE06 in the 96-site cell, where both relaxed the forms and the bands. HSE06 had no search of its own. The barrier has no spin polarisation. Single points at 420 eV, with the searches' k-points, then tested the lowest form and the highest saddle against r²SCAN's triplet and, if that lay under 2.5 eV above, against a start with opposite spins. Warnings about magnetism can come from those. There is no zero-point, thermal, spin–orbit or added dispersion term.", "known_errors": "Against measured barriers of interstitials, r²SCAN missed 13 in covalent semiconductors, mostly silicon, by 0.11 eV on average (at worst 0.75 too low); 5 of H, Li and He in TiO₂, SnO₂ and In₂O₃ by 0.42 eV on average (at worst 1.15 too low); and 10 loosely measured ones, most in nitrides, by 0.43 eV on average (at worst 1.15 too low). HSE06 did about as well. None was of a halogen or in HfO₂, ZrO₂ or Al₂O₃, and a measured barrier can include trapping or be along a harder direction. The search can miss a lower form or path. A second one, with other random starts and twice the effort, moved 3 of 97 barriers by over 0.1 eV. VASP, on the same structures, came within 0.02 eV of 18 r²SCAN barriers of closed-shell defects in hosts with a gap, on average, and 0.11 at worst.", "migration_barrier_eV": {"r2SCAN": 0.31, "HSE06": 0.29}, "r2SCAN_barrier_is_for_travel": "along [0 0 1]", "directions": {"about": "These are r²SCAN's as relaxed, and those by extent count from form A. Directions and planes are in the conventional cell, and stand for their equivalents, which together may span more dimensions than one path does. All but the lowest had a lighter search, and so are upper bounds.", "r2SCAN_barriers_by_extent_of_travel_eV": {"along [0 0 1]": 0.31, "in all three dimensions": 1.29}}, "path": {"about": "Structures and energies here are r²SCAN's as relaxed, before the final single points, and energies count from form A. A letter stands for all of a form's copies by symmetry, and a hop may be taken either way. Up to five of the lowest forms are listed, with those on the path. Other atoms than those named may lie well off their sites.", "forms": {"A": {"r2SCAN_energy_eV": 0.0, "is": "Ge between the sites. Nearest to the guest are 3 O at 2.05 to 2.16 Å, 1 Si at 2.25 Å, 1 O at 2.50 Å and 1 Zr at 2.56 Å."}, "B": {"r2SCAN_energy_eV": 0.1, "is": "Ge between the sites. Nearest to the guest are 2 O at 2.05 to 2.06 Å, 3 O at 2.48 to 2.55 Å and 2 Zr at 2.51 Å."}, "C": {"r2SCAN_energy_eV": 0.5, "is": "Ge 0.6 Å from a site of Zr, with a displaced Zr atom 2.6 Å from it. Nearest to the guest are 2 O at 1.84 Å and 2 O at 2.16 Å."}, "D": {"r2SCAN_energy_eV": 0.87, "is": "Ge between the sites. Nearest to the guest are 2 O at 1.86 to 2.05 Å."}}, "hops": [{"hop": 1, "between": ["B", "A"], "largest_moves": "Ge by 1.4 Å", "r2SCAN_energies_along_it_eV": [0.1, 0.13, 0.19, 0.31, 0.13, 0.0], "is_the_highest": true}, {"hop": 2, "between": ["A", "B"], "largest_moves": "Ge by 1.8 Å", "r2SCAN_energies_along_it_eV": [0.0, 0.16, 0.25, 0.17, 0.13, 0.1]}], "a_sequence_of_hops_that_repeats": [1, 2], "at_the_highest_saddle": "Nearest to the guest are 2 O at 2.05 to 2.11 Å, 2 O at 2.35 to 2.53 Å, 1 Si at 2.35 Å and 1 Zr at 2.51 Å.", "in_HSE06": "Its value is from another path than this one, which comes close in r²SCAN."}, "r2SCAN_as_relaxed_by_sites_in_the_supercell_eV": {"96": 0.33, "324": 0.31, "96, for the larger cell's form and saddle": 0.33}, "structures": {"about": "The cells are the host's r²SCAN ones. The atoms are those within 4.5 Å of the guest, in Å from it, as r²SCAN relaxed them. The saddle needn't lie beside the lowest form.", "space_group": "I4_1/amd (141)", "conventional_cell_ang": [[6.624, 0.0, 0.0], [0.0, 6.624, 0.0], [0.0, 0.0, 5.988]], "supercell_ang": [[-9.935, 9.935, 8.982], [9.935, -9.935, 8.982], [9.935, 9.935, -8.982]], "lowest_form": ["Ge 0.00 0.00 0.00", "O -0.30 -2.01 0.29", "O -1.30 0.65 1.51", "O -0.20 2.10 -0.44", "Si -1.49 -1.39 -0.96", "O 2.07 -0.19 -1.39", "Zr 1.98 -1.48 0.65", "Si -1.49 2.01 0.57", "O 2.38 0.74 1.07", "O -1.80 -0.27 -2.21", "Zr 2.05 1.92 -0.89", "O 0.69 -1.42 2.54", "Zr -1.45 -1.60 2.11", "O -2.69 -1.47 0.17", "O -2.66 1.92 -0.52", "O 0.68 1.83 -2.79", "Si 1.93 -1.45 -2.41", "Zr -1.45 1.86 -2.48", "Si 2.03 1.91 2.10", "O 1.93 -2.65 -1.32", "O -1.44 -2.64 -2.02", "O 0.73 1.83 3.10", "O 0.68 -1.41 -3.45", "O 1.94 3.13 1.03", "O -1.50 3.12 1.72", "O 1.95 -3.58 1.02", "O -1.41 -0.23 3.97", "Zr -1.36 1.87 3.60", "O 4.06 -1.45 0.19", "O 3.15 -1.48 2.55", "Si 1.91 -1.44 3.60", "O -1.53 -3.65 1.75", "Zr -1.46 -1.44 -3.93"], "highest_saddle": ["Ge 0.00 0.00 0.00", "O 2.01 0.04 -0.40", "O -2.01 0.17 -0.63", "O -0.88 1.56 1.51", "Si 1.46 1.43 -1.17", "Zr 1.44 -2.04 0.32", "O 0.12 -1.93 -1.63", "Si -2.08 1.51 0.38", "O -0.86 -2.37 0.77", "O 1.37 -0.65 2.23", "O 0.20 1.44 -2.29", "Zr 1.42 1.50 1.88", "O 1.53 2.64 -0.06", "Zr -2.01 -2.07 -1.14", "O -2.02 2.62 -0.77", "Si -2.01 -2.03 1.84", "O -1.93 -0.74 2.83", "Si 1.37 -1.97 -2.68", "Zr -1.95 1.40 -2.70", "O -1.96 -0.71 -3.04", "O 2.60 -2.16 -1.64", "O 2.60 1.58 -2.33", "O -3.28 1.44 1.42", "O -3.24 -1.95 0.77", "O 0.14 1.41 3.75", "O 3.48 1.40 1.45", "O 1.42 -0.72 -3.71", "Si 1.36 -1.89 3.31", "O 3.52 -1.96 0.75", "O 1.40 -3.14 2.27", "Zr -2.00 1.38 3.36", "O 1.30 -4.10 -0.08", "O 1.35 3.52 2.28"]}, "warnings_in_any_run_including_those_set_aside": {"cutoff_below_recommended": "The cutoff of 420 eV is below the recommended 500 eV.", "changed_orbitals": "An atom's p, d or f electrons moved to other orbitals or atoms between two SCF runs.", "neb_electronic_states": "The barrier may be based on energies from two different electronic states.", "barrier_in_doubt": "The path is highest at an end point, so it has no barrier, to the accuracy of force_tolerance.", "neb_end_point": "The last end point is at least 0.249 eV higher than another geometry on the same side of the energy maximum, so the barrier from this end point is underestimated.", "lost_moment": "An atom or the cell lost its initial magnetic moment."}, "run_times": ["a first look at one charge, with several r²SCAN relaxations side by side, in our DFT code (97 atoms): 239 s on 16 vCPUs (AMD EPYC).", "a stretch of the search, which is many r²SCAN relaxations and elastic bands, in our DFT code, 4 runs (97 to 325 atoms): 525 to 7,612 s each on 16 vCPUs (AMD EPYC).", "r²SCAN single point, in our DFT code, 2 runs (97 atoms): 19 to 21 s each on 16 vCPUs (AMD EPYC).", "r²SCAN single point, at the higher cutoff and on the finer mesh, in our DFT code, 5 runs (325 atoms): 90 to 120 s each on 16 vCPUs (AMD EPYC).", "relaxations in r²SCAN and then in HSE06, in our DFT code, 2 runs (97 atoms): 115 to 132 s each on 16 vCPUs (AMD EPYC).", "elastic bands in r²SCAN and then in HSE06, with their ends' relaxations, in our DFT code, 3 runs (97 atoms): 571 to 663 s each on 16 vCPUs (AMD EPYC).", "HSE06 single point, in our DFT code (97 atoms): 55 s on 16 vCPUs (AMD EPYC).", "r²SCAN single points that test a closed shell against spin-polarised states, in our DFT code (325 atoms): 450 s on 16 vCPUs (AMD EPYC).", "r²SCAN and HSE06 single points that test a closed shell against spin-polarised states, in our DFT code, 2 runs (97 atoms): 262 to 403 s each on 16 vCPUs (AMD EPYC)."]}